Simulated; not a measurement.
{"material": "amorphous Fe₈₂Si₈P₅Zr₅", "nominal_atomic_percent": {"Fe": 82.0, "P": 5.0, "Si": 8.0, "Zr": 5.0}, "how_its_cells_were_made": "The learned potential PET-OMat-S 1.0 cooled 4 melts of about 100 atoms (starting temperature 1600 to 1800 K) at 17 to 20 K/ps, with its pressure corrected to DFT's, to 45% of their starting temperature, and then to 300 K in a few ps. VASP, in r²SCAN at one k-point, with collinear spin from a ferromagnetic start, then relaxed each glass's atoms and volume at 0 K. So fast a quench leaves more disorder than a real glass has, and the composition may really crystallise or unmix.", "cell": "Number 4 of 4. One cell's values scatter about the glass's.", "atoms_in_the_cell": {"Fe": 84, "P": 6, "Si": 8, "Zr": 5}, "structure": {"method": "A learned potential's quench, relaxed in r²SCAN by VASP.", "cubic_cell_side_angstrom": 10.862, "positions_angstrom": {"Fe": [[9.06, 1.77, 8.89], [0.18, 1.91, 7.07], [8.93, 9.68, 9.75], [7.59, 9.93, 4.89], [9.36, 8.16, 7.97], [5.0, 9.38, 10.28], [2.11, 1.81, 5.73], [5.25, 8.56, 1.89], [7.82, 10.19, 7.52], [0.52, 9.73, 3.52], [9.75, 9.36, 5.79], [1.23, 8.02, 4.95], [8.35, 0.76, 0.79], [9.82, 9.46, 1.35], [9.32, 7.97, 3.88], [10.59, 7.7, 10.61], [2.49, 2.75, 8.04], [1.3, 9.96, 1.15], [8.4, 1.41, 6.41], [7.19, 6.77, 2.95], [8.46, 6.8, 10.03], [0.45, 5.31, 10.54], [7.65, 7.61, 5.95], [9.67, 4.01, 6.87], [5.03, 3.72, 8.19], [10.3, 10.65, 7.91], [10.78, 6.03, 8.27], [3.67, 10.46, 1.26], [4.8, 4.48, 10.49], [9.76, 5.52, 3.61], [2.05, 3.42, 10.45], [10.77, 0.96, 2.22], [9.75, 3.06, 2.75], [5.0, 3.64, 3.52], [0.87, 8.64, 7.29], [10.23, 6.66, 5.97], [10.45, 2.74, 0.24], [10.15, 1.14, 4.75], [5.46, 6.96, 0.04], [3.53, 3.58, 1.41], [3.46, 6.98, 4.33], [6.1, 5.63, 6.92], [4.25, 6.42, 8.73], [8.96, 4.39, 9.63], [6.05, 0.14, 1.18], [0.84, 9.46, 9.55], [5.69, 5.8, 4.56], [2.41, 2.86, 3.54], [2.89, 9.0, 3.0], [5.96, 3.04, 1.35], [2.34, 0.47, 3.41], [4.31, 1.58, 2.32], [5.16, 5.54, 2.06], [6.87, 0.07, 9.75], [2.36, 4.99, 8.7], [5.99, 0.53, 5.81], [7.38, 4.32, 3.13], [0.95, 4.14, 1.94], [4.25, 1.65, 6.99], [1.1, 4.36, 6.68], [7.51, 3.71, 7.69], [1.19, 5.6, 4.55], [6.46, 1.58, 7.94], [2.79, 5.73, 0.33], [6.63, 8.05, 8.6], [1.14, 1.37, 9.47], [3.28, 8.68, 8.33], [5.11, 10.5, 3.48], [6.6, 5.46, 9.22], [4.54, 7.33, 6.45], [7.43, 9.36, 2.53], [2.86, 8.29, 0.09], [8.01, 5.33, 5.37], [6.9, 2.9, 9.97], [9.51, 5.08, 1.22], [4.96, 10.43, 8.1], [0.27, 3.37, 4.65], [7.27, 8.76, 0.26], [1.96, 1.6, 1.17], [6.21, 3.16, 5.69], [2.24, 0.15, 7.77], [2.18, 6.69, 6.83], [7.14, 5.15, 0.66], [5.61, 8.31, 4.28]], "P": [[3.52, 7.13, 1.91], [8.73, 3.19, 4.87], [9.25, 10.39, 3.39], [2.86, 10.42, 9.94], [1.75, 7.12, 9.27], [8.24, 3.1, 1.08]], "Si": [[0.89, 10.61, 5.8], [8.42, 5.99, 7.69], [8.92, 7.32, 1.54], [0.24, 3.56, 8.83], [5.98, 9.15, 6.47], [4.26, 1.68, 4.65], [2.94, 5.08, 3.08], [10.43, 0.35, 10.69]], "Zr": [[4.35, 1.64, 10.08], [0.84, 7.13, 2.21], [7.27, 1.5, 3.44], [3.61, 4.41, 5.88], [3.45, 9.81, 5.64]]}}, "density": {"method": "The volume that VASP's r²SCAN gave after the learned potential's quench.", "known_error": "Against 31 measured amorphous metals it was 3% high on average, and its root-mean-square error in a change was 9%.", "g_per_cm3": 7.2}}